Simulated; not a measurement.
{"formula": "CaSiO3", "space_group": "C2/c", "property": "point defect", "of": {"defect": "Li on Ca's site", "site": ["Ca", "8f", 0.0869, 0.2407, 0.499]}, "method": {"name": "r²SCAN supercell at one k-point, searched from several starting structures in PBEsol, corrected for its size, and set against HSE06's band edges", "program": "VASP 6.6.1, with our DFT code for the band edges and the permittivity, and pydefect 0.10.1 for the correction", "known_error": "Twenty-four acceptors' levels were 0.26 eV from measured ones on average, and mostly too deep, and localised holes were up to 0.8 eV too deep; formation energies were 0.5 eV off for Schottky and Frenkel pairs, nearly all in halides, and a like calculation of neutral oxygen vacancies was 0.8 eV off."}, "notes": ["Charges from +1 to −1 were calculated, in a supercell of 90 atoms whose images lie 10.5 Å apart. There, at one mean-value k-point, away from Γ, VASP relaxed eleven defect structures with PBEsol, and then, with r²SCAN, the best at each charge that the defect held. A relaxation stops, often at its first step in the second functional, once it is predicted to gain under 4 meV more in the first or 8 meV in the second, and that gain is counted. One that runs out of steps may have up to 50 meV left. The size correction (after Kumagai and Oba) uses a static permittivity of 7.6 to 10.4 by axis. Of two sites it is on the one that is lowest at a charge of −1, by 0.15 eV in PBEsol. Its other charges were started only there, and on another site its levels may differ.", "The remaining notes are on the crystal's structure and ground state.", "A real form can lie above another if it is made at high pressure or temperature. DFT can also misrank two forms, as r²SCAN puts rutile above anatase, and hcp Co above bcc.", "The gap in r²SCAN is typically 20 to 30% too narrow, by our tests."], "caution": "Some of these results are doubtful; see the notes after them.", "structure": {"cell": {"a": 11.806, "b": 6.846, "c": 10.513, "beta": 111.26}, "sites": [["Ca", "4c", 0.25, 0.25, 0], ["Ca", "8f", 0.0869, 0.2407, 0.499], ["Si", "4e", 0, 0.8407, 0.25], ["Si", "8f", 0.1281, 0.4528, 0.2447], ["O", "4e", 0, 0.3581, 0.25], ["O", "8f", 0.0499, 0.0558, 0.8948], ["O", "8f", 0.1116, 0.3061, 0.7477], ["O", "8f", 0.1277, 0.4043, 0.096], ["O", "8f", 0.2293, 0.3989, 0.3876]], "relaxed_in": "r²SCAN", "starting_structure": "a measured one from the Crystallography Open Database"}, "values": {"host_band_gap_eV": 6.54, "stable_charges": [0, -1], "further_charges_may_be_stable": true, "transition_levels": [{"charges": "0/-1", "above_valence_band_eV": 1.85, "below_conduction_band_eV": 4.69, "kind": "hole localised at the defect"}], "formation_energy_with_fermi_level_at_valence_band_top_eV": {"0": 2.01, "-1": 3.86}, "formation_energy_with_fermi_level_in_mid_gap_eV": 0.59, "growth_for_these_energies": {"favours_the_defect": "most", "chemical_potentials_from_elements_at_0_K_eV": {"Li": -3.1, "Ca": -6.09}, "in_equilibrium_with": ["O₂ gas at 1000 K and 1 bar", "solid Li₂SiO₃ from the Materials Project", "solid Li₂Ca₂Si₅O₁₃ from the Materials Project"]}, "unpaired_electrons": {"0": 1, "-1": 0}, "capture_of_a_carrier": {"charge_before": 0, "captures": "electron", "zero_phonon_line_eV": 4.69, "relaxation_energy_eV": 1.65, "mean_phonon_energy_meV": 72, "huang_rhys_factor": null, "classical_barrier_to_nonradiative_capture_eV": 1.4, "emission_peak_if_radiative_eV": 3.04, "emission_width_at_300_K_eV": 0.86}}, "ground_state": {"method": "r²SCAN", "program": "our DFT code", "energy_above_hull_meV_per_atom": 17, "magnetic_order": "none"}, "notes_on_the_results": {"notes": ["Aligned by the mean electrostatic potential, HSE06's valence-band top lies 0.79 eV below r²SCAN's, and its conduction-band bottom 0.30 eV above r²SCAN's, whose gap is 5.45 eV with the supercell's settings. Unless it is said below, a deep level stays put while those edges move, so its depth changes by that edge's shift.", "At the level (0/−1) the hole is localised on a single O (one with 2 Ca and 1 Si neighbours). Its energy is taken from the orbital that it empties, in the distorted cell with that orbital filled, since r²SCAN would spread it out, and moves with the valence-band top from r²SCAN to HSE06. It isn't known whether the defect can turn positive, since no starting structure put a second hole into the first one's distortion.", "At a charge of −1, it has 4 O at 1.89 to 2.53 Å, where Ca had 8 O at 2.27 to 2.61 Å (of which 4 O are now 3.09 to 3.46 Å away), and lies 0.8 Å off the site. At a charge of 0 the defect has the localised hole. 83% of its orbital is on one O, with 6% on another O nearby. The first O's bond to Si, of 1.58 Å, lengthens by 0.06 Å, and its 2 bonds to Ca, of 2.23 to 2.45 Å, lengthen by between 0.11 and 1.03 Å. The O moves 0.74 Å relative to those neighbours.", "At a charge of 0 the defect can capture an electron from the conduction-band bottom, which frees 4.69 eV. The atoms then move, by 4.9 amu^½ Å in mass-weighted distance, and give 1.65 eV to phonons, so the emission peaks at 3.04 eV. Of that relaxation, 0.48 eV is the correction for the cell's size, mostly for the ions' polarisation beyond it. The motion and its forces are only those within the cell. By the forces that set off that motion, the phonons' mean energy is 72 meV, and so the Huang–Rhys factor is 23. That makes the band 0.81 eV wide at half its height in the cold, and 0.86 eV at 300 K. The two states' parabolas cross 1.4 eV up, which is the classical barrier to capture without light. Any error in HSE06's gap passes into these energies. Stiff modes rule the phonons' mean energy, and far softer ones the atoms' motion, so that Huang–Rhys factor can't be trusted. In our tests in GaN, this method's emission peaks were 0.15 to 0.9 eV too low.", "By this method a hole also traps itself in the perfect crystal, by 1.05 eV, so no more than the rest of its depth binds it to the defect.", "With the Fermi level at the valence-band top, the formation energy is 3.78 eV at a charge of +1. By these runs that charge is never stable, and in a larger cell the defect may not keep it.", "O₂ is taken as no richer than at 1000 K and 1 bar, and all else is at 0 K. With the Fermi level less than 2.68 eV below the conduction-band bottom its energy is below zero, so it would form until it had pushed the Fermi level back.", "Only the nearest neighbours are listed, so longer bonds may be left out. HSE06 often makes so wide a gap too narrow, by a few tenths of an eV or, in the widest, by over 2 eV, so levels may lie further from one edge or both than is given, and one just inside the true gap may be missed. The edges' error also passes into the formation energies of charged states, and of those with a shallow or localised carrier.", "The remaining notes are on the crystal's structure and ground state.", "The crystal lies 17 meV per atom above another structure of this formula, a measured one (COD 9005777) in space group P-1."]}, "run_times": {"this_property": ["Our DFT code, r²SCAN single point (30 atoms, 24 k-points): 11 s on 4 vCPUs (AMD EPYC).", "Our DFT code, HSE06 single point with band energies (30 atoms, 15 k-points, bands at 1 k-point): 64 s on 16 vCPUs (AMD EPYC).", "Our DFT code, r²SCAN single point with band energies (30 atoms, 63 k-points, bands at 4 k-points): 11 s on 16 vCPUs (AMD EPYC).", "Our DFT code, r²SCAN DFPT Γ-point phonons, permittivity and Born charges with their ground state (30 atoms, 24 k-points, further k-points of its own for the field's response): 6 s on one H100 GPU.", "pydefect, finite-size charge corrections, 26 runs: 2 to 6 s each on 4 vCPUs (AMD EPYC), summing to 70 s.", "Its runs, timed or not, include those on the perfect crystal, and any on an element, but not those behind its hull of competing phases."]}}